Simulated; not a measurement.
{"formula": "RbSnPS4", "space_group": "P2_1/m", "property": "effective masses", "method": {"name": "r²SCAN+rVV10 without spin–orbit coupling or phonons, as the bare bands' conductivity masses, averaged over each edge's carriers at 300 K", "program": "The DFT code and BoltzTraP2 26.3.1", "known_error": "In our tests against HSE06 with spin–orbit coupling, r²SCAN's mean masses were 8% off for the electrons of 12 semiconductors and 13% off for the holes of nine, which were mostly too light."}, "notes": ["A carrier's mass is the harmonic mean over directions.", "The distance to the next band is the least at one k-point, among the states within 0.1 eV of the edge.", "Spin–orbit coupling on its heavy atoms can change the masses markedly.", "Coordinates of k are in the reciprocal axes of the conventional cell.", "The remaining notes are on the crystal's structure and ground state.", "The gap in r²SCAN+rVV10 is typically 20 to 30% too narrow, by our tests."], "structure": {"cell": {"a": 6.234, "b": 6.602, "c": 9.364, "beta": 111.78}, "sites": [["Rb", "2e", 0.1626, 0.25, 0.4138], ["Sn", "2e", 0.2824, 0.25, 0.9953], ["P", "2e", 0.6937, 0.25, 0.7987], ["S", "2e", 0.8759, 0.25, 0.0362], ["S", "2e", 0.9223, 0.25, 0.6918], ["S", "4f", 0.5095, 0.4985, 0.2562]], "relaxed_in": "r²SCAN+rVV10", "starting_structure": "a calculated one from the Alexandria database"}, "values": {"electron_mass_mₑ": 0.67, "electron_masses_by_direction_mₑ": {"along a": 0.54, "along b": 0.61, "normal to the ab plane": 1.0}, "electron_density_of_states_mass_mₑ": 1.1, "effective_density_of_conduction_states_at_300_K_per_cm3": 2.8e+19, "conduction_bottom_at": "near k = (0.5, 0.4, 0)", "distance_to_the_next_conduction_band_eV": 0.0, "hole_mass_mₑ": 1.1, "hole_masses_by_direction_mₑ": {"at 6° from a": 0.55, "along b": 1.4, "at 6° from the normal to the ab plane": 5.8}, "hole_density_of_states_mass_mₑ": 2.4, "effective_density_of_valence_states_at_300_K_per_cm3": 9.5e+19, "valence_top_at": "near k = (0.5, 0.28, 0)", "distance_to_the_next_valence_band_eV": 0.16}, "ground_state": {"method": "r²SCAN+rVV10", "program": "dft", "energy_above_hull_meV_per_atom": 13, "magnetic_order": "none"}, "notes_on_the_results": {"notes": ["The remaining notes are on the crystal's structure and ground state.", "The crystal lies 13 meV per atom above another structure of this formula, one built by analogy with a form of KSnPS₄, in space group P2_1/c."]}, "run_times": {"this_property": ["r²SCAN+rVV10 single point with band energies, 6 runs (14 atoms, 24 k-points): from 11 s (bands at 53 k-points) to 42 s (bands at 320 k-points) on 16 vCPUs (Intel Xeon), summing to 2.3 min.", "r²SCAN+rVV10 single point with band energies (14 atoms, 24 k-points, bands at 2 k-points): 10 s on 4 vCPUs (Intel Xeon).", "BoltzTraP2, band interpolation and Boltzmann transport (14 atoms, 5 bands, 719 irreducible k-points): 26 s on 4 vCPUs (AMD EPYC).", "Together these used 39 vCPU-minutes."]}}